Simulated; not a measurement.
{"formula": "CuInCr4Se8", "space_group": "F-43m", "property": "vacancy", "of": {"defect": "Cr vacancy", "ends_as": "In on Cr's site, 4.4 Å from a vacancy of In", "charge": 0}, "method": {"name": "r²SCAN supercell, relaxed in a fixed cell", "program": "dft", "known_error": "In 25 pure metals the vacancy's energy was 0.3 eV from the measured one on average and up to 1.1 eV off, and five vacancies other than O's in compounds with a gap were 0.2 to 1.1 eV too low; no alloy or metallic compound was checked, and of magnetic compounds only two oxides, whose O vacancies were 0.3 and 0.9 eV too high."}, "notes": ["It is in a ferromagnetic supercell of 70 atoms that repeats every 10.6 Å.", "In the compound the chemical potential of Cr is at most its element's, and wherever it is lower, the vacancy costs less by as much.", "This functional tends to spread holes that may really be localised, with a distortion and a deep level, and no starting structure was made to localise a single one.", "Only the neutral defect was calculated, though in a crystal with a gap a charged one may cost less.", "The remaining notes are on the crystal's structure and ground state.", "r²SCAN can choose the wrong magnetic order, or give one to a crystal that really has none."], "caution": "The crystal's structure or ground state is in some doubt; see the notes after the results.", "structure": {"cell": {"a": 10.637}, "sites": [["Cu", "4a", 0, 0, 0], ["In", "4c", 0.25, 0.25, 0.25], ["Cr", "16e", 0.6295, 0.6295, 0.6295], ["Se", "16e", 0.3892, 0.3892, 0.3892], ["Se", "16e", 0.8667, 0.8667, 0.8667]], "relaxed_in": "r²SCAN", "starting_structure": "a calculated one from the Materials Project"}, "values": {"formation_energy_with_its_atom_put_in_its_element_eV": 3.18, "the_same_with_no_atom_moved_eV": 3.89, "element_as": "antiferromagnetic bcc Cr (space group Im-3m)", "change_of_net_moment_muB": -5.9}, "ground_state": {"method": "r²SCAN", "program": "dft", "energy_above_hull_meV_per_atom": 0, "magnetic_order": "ferromagnetic"}, "notes_on_the_results": {"notes": ["Relaxing moves the nearest atoms: 6 Se by 0.08 to 0.30 Å outwards. One In atom moves into the empty site and leaves its own, so the defect is an antisite, 4.4 Å from a vacancy of In. The distances that shorten by 0.4 Å or more, to under 3.6 Å, are 2 In–Se from 4.44 to 2.67 Å, 2 In–Se from 5.63 to 2.77 Å, 1 In–Se from 6.79 to 2.83 Å and 1 Cr–In from 4.42 to 3.57 Å.", "The crystal's gap in r²SCAN is 0.13 eV, and the vacancy leaves 2.0 holes in the valence band or near it. Electrons or holes crowd the band of so small a cell, and an estimate of that, 0.03 eV, has been taken off the energy.", "A learned potential (PET-OMat) gave DFT its first guess, and found no other low minimum by pushing the atoms around this vacancy. Five further starting structures for DFT had a new bond between two of the vacancy's anions, or one anion moved into the empty site. Those gave no clearly lower form. The potential also relaxed nearby atoms of other elements into the empty site. Only its lowest result was a further starting structure for DFT, with one In moved in from 4.4 Å away. That led to the lowest form. No run began with a new bond between the anions around the site that the In left, which might lower the form with the moved In. A form with the site still empty could persist behind a barrier, which wasn't calculated. Such a search can miss a still lower form. Also relaxed: the same site from its first guess, 0.38 eV higher (its largest move is Se's 0.15 Å); the same site from a starting structure with bonded anions, 1.06 eV higher (its largest move is Se's 0.58 Å and its shortest new contact is Se–Se at 2.43 Å); the same site from a starting structure with an anion in the empty site, 1.84 eV higher (its largest move is Se's 2.28 Å, its shortest new contact is Se–Se at 2.52 Å and its highest filled level lies about 0.0 eV above the valence band). Part of that comparison is only on the relaxation's coarser k-points.", "The remaining notes are on the crystal's structure and ground state.", "The gap depends on the magnetic order: on the k-points of the final runs in r²SCAN, an order with opposed spins at +7.5 meV per Cr has a gap about 0.6 eV wider than the given order's.", "Calculated moments can open a gap as narrow as this crystal's in one that is really a metal, as r²SCAN's do in TaSe₂, though a real gap may also be wider."]}, "run_times": {"this_property": ["The learned potential PET-OMat, relaxations of a supercell with a vacancy (69 atoms, 1 defect position): 35 s on 16 vCPUs (Intel Xeon).", "r²SCAN relaxation in a fixed cell, 6 runs (69 atoms, 3×3×3 k-mesh, spin-polarised): from 5.2 min (4 steps) to 16 min (16 steps) on 16 vCPUs (AMD EPYC), summing to 52 min.", "r²SCAN single point, 7 runs (69 atoms, spin-polarised): from 3.2 min to 5.7 min (both of those: 3×3×3 k-mesh) on 16 vCPUs (AMD EPYC), summing to 30 min.", "r²SCAN single point, 2 runs (14 atoms, spin-polarised): 46 s (135 k-points) and 71 s (225 k-points) on 4 vCPUs (AMD EPYC).", "r²SCAN relaxation in a fixed cell, 2 runs (3×3×3 k-mesh, spin-polarised): 6.3 min (69 atoms, 4 steps) and 7.4 min (70 atoms, 5 steps) on 16 vCPUs (Intel Xeon).", "r²SCAN single point, 3 runs (69 atoms, spin-polarised): from 3.7 min to 7.7 min (both of those: 3×3×3 k-mesh) on 16 vCPUs, summing to 16 min.", "Together these used 30 vCPU-hours.", "Its runs, timed or not, include those on the perfect crystal, but not any shared ones behind its element's energy.", "Besides those, the learned potential PET-OMat, relaxations with an atom of another element moved into the empty site: 12 min on 16 vCPUs (AMD EPYC), for 64 vacancies at once."]}}